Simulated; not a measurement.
{"formula": "TlScCl4", "space_group": "P2/c", "property": "band gap under pressure", "method": {"name": "r²SCAN+rVV10, from cells of slightly less and more volume with the shape and atoms relaxed, at 0 K", "program": "dft", "known_error": "In our tests of r²SCAN on nine mostly stiff crystals without moments, the gap's dE/d ln V was on average 1.0 eV from the measured one and its dE/dP 7 meV per GPa, though a soft crystal's error per GPa can be many times that."}, "notes": ["The slopes leave out spin–orbit coupling, which can change them.", "The remaining notes are on the crystal's structure and ground state.", "The gap of a halide in r²SCAN+rVV10 is typically 25 to 35% too narrow, by our tests."], "caution": "Some of these results are doubtful; see the notes after them.", "structure": {"cell": {"a": 6.504, "b": 8.602, "c": 6.276, "beta": 83.75}, "sites": [["Tl", "2e", 0, 0.1364, 0.25], ["Sc", "2f", 0.5, 0.633, 0.25], ["Cl", "4g", 0.2724, 0.1735, 0.6332], ["Cl", "4g", 0.2821, 0.4153, 0.0964]], "relaxed_in": "r²SCAN+rVV10", "starting_structure": "a calculated one, made by putting other elements into a structure from the Materials Project or the Crystallography Open Database and relaxing it with the learned potential PET-OMat"}, "values": {"gap_slope_with_pressure_meV_per_GPa": -109, "gap_slope_with_log_volume_eV": 1.86, "least_direct_gap_slope_with_log_volume_eV": 0.74, "hydrostatic_bulk_modulus_GPa": 17.0}, "ground_state": {"method": "r²SCAN+rVV10", "program": "dft", "energy_above_hull_meV_per_atom": 47, "band_gap_eV": 3.62, "band_gap_with_spin_orbit_eV": 3.54, "magnetic_order": "none"}, "notes_on_the_results": {"notes": ["With 2% less and more volume (steps of 0.02 in ln V), and the shape and atoms relaxed, the pressure changes by +0.36 and −0.32 GPa, which is a bulk modulus of 17.0 GPa. Each 1% of volume changes a by 0.70%, b by −0.17% and c by 0.38%, and the angles too.", "The r²SCAN+rVV10 gap changes by −36 meV when squeezed and by +39 meV when stretched, so dE/d ln V is 1.86 eV and dE/dP is −109.3 meV per GPa.", "The least direct gap changes by −13 meV when squeezed and by +17 meV when stretched, so its dE/d ln V is 0.74 eV and its dE/dP is −43.6 meV per GPa.", "A small strain leads to a lower energy, so the structure may be unstable, and these results are for it with its symmetry kept.", "A slope of under 1 eV in the volume is within the method's error, so even its sign is unsure.", "The remaining notes are on the crystal's structure and ground state.", "Another structure of this formula, one built by analogy with a form of NaScCl₄, in space group Pbcn, lies 13 meV per atom below the crystal."]}, "run_times": {"this_property": ["r²SCAN+rVV10 relaxation in a fixed cell, 9 runs (12 atoms, 108 k-points): from 10 s (1 step) to 35 s (5 steps) on 16 vCPUs (Intel Xeon), summing to 3.0 min.", "r²SCAN+rVV10 single point with band energies, 3 runs (12 atoms, 36 k-points, bands at 56 k-points): 6 to 11 s each on 16 vCPUs (Intel Xeon), summing to 24 s.", "Together these used 54 vCPU-minutes."]}}